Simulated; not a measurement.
{"formula": "La2Th5O13", "space_group": "R3m", "property": "effective masses", "method": {"name": "r²SCAN without spin–orbit coupling or phonons, as the bare bands' conductivity masses, averaged over each edge's carriers at 300 K", "program": "The DFT code and BoltzTraP2 26.3.1"}, "notes": ["A carrier's mass is the harmonic mean over directions.", "The distance to the next band is the least at one k-point, among the states within 0.1 eV of the edge.", "Values are capped at 50 mₑ. A heavier mass is only rough, and the interpolation's noise can make it far too light.", "In reality an actinide's 5f bands are much changed by spin–orbit coupling and by correlation, which are left out, so the figures for any edge that is made of them are only a rough guide.", "Coordinates of k are in the reciprocal axes of the conventional cell.", "The remaining notes are on the crystal's structure and ground state.", "The gap in r²SCAN is typically 20 to 30% too narrow, by our tests."], "caution": "Some of these results are doubtful; see the notes after them.", "values": {"electron_mass_mₑ": 0.91, "electron_masses_by_direction_mₑ": {"in the ab plane": 0.6, "along c": "over 50"}, "electron_density_of_states_mass_mₑ": 1.1, "effective_density_of_conduction_states_at_300_K_per_cm3": 2.8e+19, "conduction_bottom_at": "Γ", "distance_to_the_next_conduction_band_eV": 1.92, "hole_mass_mₑ": 4.0, "hole_masses_by_direction_mₑ": {"in the ab plane": 2.6, "along c": "over 50"}, "hole_density_of_states_mass_mₑ": 8.1, "effective_density_of_valence_states_at_300_K_per_cm3": 5.7e+20, "valence_top_at": "near k = (0.27, 0.27, 1)", "distance_to_the_next_valence_band_eV": 0.13}, "structure": {"cell": {"a": 3.965, "c": 68.776}, "sites": [["La", "3a", 0, 0, 0], ["La", "3a", 0, 0, 0.2812], ["Th", "3a", 0, 0, 0.1399], ["Th", "3a", 0, 0, 0.4262], ["Th", "3a", 0, 0, 0.567], ["Th", "3a", 0, 0, 0.7126], ["Th", "3a", 0, 0, 0.8536], ["O", "3a", 0, 0, 0.0351], ["O", "3a", 0, 0, 0.1053], ["O", "3a", 0, 0, 0.1758], ["O", "3a", 0, 0, 0.2454], ["O", "3a", 0, 0, 0.3135], ["O", "3a", 0, 0, 0.3916], ["O", "3a", 0, 0, 0.4621], ["O", "3a", 0, 0, 0.5327], ["O", "3a", 0, 0, 0.6061], ["O", "3a", 0, 0, 0.6777], ["O", "3a", 0, 0, 0.7485], ["O", "3a", 0, 0, 0.8189], ["O", "3a", 0, 0, 0.8892]], "relaxed_in": "r²SCAN", "starting_structure": "a calculated one from the Materials Project"}, "ground_state": {"method": "r²SCAN", "program": "dft", "energy_above_hull_meV_per_atom": 33, "magnetic_order": "none"}, "notes_on_the_results": {"notes": ["Electrons, whose edge lies at Γ: 0.60 mₑ in the ab plane and 29000 along c, with a harmonic mean of 0.91. Their density-of-states mass, with all bands and valleys, is 1.07 mₑ. At the edge's own wavevector, the next band lies 2.05 eV higher. Among the states within 0.1 eV of the edge, that vertical distance falls to about 1.92 eV.", "Holes, whose edge lies at a point near k = (0.27, 0.27, 1): 2.65 mₑ in the ab plane and over 5700 along c, with a harmonic mean of 3.97. Their density-of-states mass, with all bands and valleys, is 8.06 mₑ. At the edge's own wavevector, the next band lies 0.27 eV lower. Among the states within 0.1 eV of the edge, that vertical distance falls to about 0.13 eV."], "on_the_method": {"known_error": "We have no test on bands as narrow as its holes', whose masses depend strongly on the functional, and whose real carriers often hop as small polarons."}}, "run_times": {"this_property": ["r²SCAN single point with band energies, 5 runs (20 atoms, 49 k-points): from 17 s (bands at 30 k-points) to 2.7 min (bands at 320 k-points) on 16 vCPUs (Intel Xeon), summing to 5.3 min.", "r²SCAN single point with band energies (20 atoms, 49 k-points, bands at 1 k-point): 21 s on 4 vCPUs (Intel Xeon).", "BoltzTraP2, band interpolation and Boltzmann transport (20 atoms, 6 bands, 246 irreducible k-points): 4 s on 4 vCPUs (AMD EPYC).", "Together these used 86 vCPU-minutes."]}}